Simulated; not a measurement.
{"formula": "GdCuAl2", "space_group": "Cmmm", "property": "magnetic ground state among collinear orders", "method": {"name": "r²SCAN", "program": "dft", "known_error": "On compounds whose moments are Gd's in our tests, it told rightly whether a magnet has a net moment or is an antiferromagnet in 74 of 88, and gave a net moment to 14 of the 68 antiferromagnets. Its competing phases and elements may have used any of our builds. Put on one zero, their energies agreed within 0.13 meV per atom in nine of ten, but about one magnetic run in fifty ended in another state."}, "notes": ["The moments are spins alone, and a site's is that within a sphere whose radius is about 0.4 of its atom's shortest bond.", "r²SCAN can choose the wrong magnetic order in a metal."], "caution": "Some of these results are doubtful; see the notes after them.", "values": {"magnetic_order": "antiferromagnetic", "kind_of_order_is_decided_in_this_method": true, "net_moment_μB_per_formula_unit": 0.0, "site_moments_μB": {"Gd": [7.22, -7.22]}, "list_of_orders": [{"order": "the ground state's order (spins opposed in all of the Gd–Gd pairs at 4.07 Å, none at 4.23 Å, all at 4.39 Å and all at 5.09 Å)", "energy_meV_per_magnetic_atom": -13.9}, {"order": "spins opposed in all of the Gd–Gd pairs at 4.07 Å, all at 4.23 Å, half at 4.39 Å and none at 5.09 Å", "energy_meV_per_magnetic_atom": -4.4}, {"order": "spins opposed in none of the Gd–Gd pairs at 4.07 Å, none at 4.23 Å, none at 4.39 Å and all at 5.09 Å", "energy_meV_per_magnetic_atom": -0.9}, {"order": "spins opposed in all of the Gd–Gd pairs at 4.07 Å, none at 4.23 Å, all at 4.39 Å and none at 5.09 Å", "energy_meV_per_magnetic_atom": -0.5}, {"order": "parallel spins", "energy_meV_per_magnetic_atom": 0}]}, "structure": {"cell": {"a": 4.235, "b": 17.772, "c": 4.083}, "sites": [["Gd", "4i", 0, 0.3576, 0], ["Cu", "4j", 0, 0.0764, 0.5], ["Al", "2a", 0, 0, 0], ["Al", "2c", 0.5, 0, 0.5], ["Al", "4j", 0, 0.2107, 0.5]], "relaxed_in": "r²SCAN", "starting_structure": "a calculated one from the Open Quantum Materials Database"}, "ground_state": {"method": "r²SCAN", "program": "dft", "energy_above_hull_meV_per_atom": 44}, "notes_on_the_results": {"notes": ["By their coarse meshes of k-points, the list's energies can be several meV off.", "Another structure of this formula, one built by analogy with a form of PrAgAl₂, in space group R-3m, lies 31 meV per atom below the crystal.", "Spins are opposed in all of the Gd–Gd pairs at 4.08 Å and in none at 4.24 Å.", "This is the lowest state found from 12 collinear starts. The list's distances and energies, per Gd, are from rougher runs with fewer k-points, on the structure relaxed from parallel spins. With the two compared states relaxed and with the full k-points, this state lies 19.2 meV per Gd below parallel spins. The list leaves out further states, from +2.0 up."]}}